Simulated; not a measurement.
{"formula": "CaTi(SO4)3", "space_group": "R3c", "property": "piezoelectric response", "method": {"name": "r²SCAN, from the Berry phases and stresses of strained cells, the Born charges and the vibrations at Γ, at 0 K", "program": "dft", "known_error": "In our tests of r²SCAN on three crystals like wurtzite, d₃₃ was 2 to 20% from the measured one, and a soft crystal's coefficients, or those whose electrons' and atoms' parts largely cancel, can be much further off."}, "notes": ["The coefficients are the independent ones of one domain, in Voigt's notation, with x along a and y in the plane of a and b. e is for a held strain, and d for a free crystal. Both change sign in the inverted crystal.", "The remaining notes are on the crystal's structure and ground state.", "The gap in r²SCAN is typically 20 to 30% too narrow, by our tests."], "structure": {"cell": {"a": 8.645, "c": 23.01}, "sites": [["Ca", "6a", 0, 0, -0.0001], ["Ti", "6a", 0, 0, 0.2135], ["S", "18b", 0.0842, 0.3671, 0.282], ["O", "18b", 0.0292, 0.207, 0.5674], ["O", "18b", 0.0299, 0.2696, 0.9712], ["O", "18b", 0.1026, 0.21, 0.2629], ["O", "18b", 0.2201, 0.4518, 0.3302]], "relaxed_in": "r²SCAN", "starting_structure": "a calculated one from the Materials Project"}, "values": {"largest_longitudinal_e_C_per_m2": 0.32, "largest_longitudinal_d_pC_per_N": 4.5, "largest_shear_d_pC_per_N": 6.2, "size_of_hydrostatic_d_pC_per_N": 2.8, "largest_longitudinal_g_mV_m_per_N": 36.9, "largest_thickness_coupling_k2_percent": 0.8, "largest_shear_thickness_coupling_k2_percent": 0.5, "largest_clamped_film_e31f_C_per_m2": 0.19, "largest_harvesting_figure_GPa": 0.33, "e_C_per_m2": {"e15": 0.12, "e22": 0.17, "e31": 0.19, "e33": 0.29}, "d_pC_per_N": {"d15": -0.1, "d22": 3.1, "d31": -0.9, "d33": 4.5}, "elastic_constants_GPa": {"C11": 89.3, "C12": 32.8, "C13": 65.3, "C33": 88.5, "C44": 52.5, "C14": -20.5}}, "ground_state": {"method": "r²SCAN", "program": "dft", "energy_above_hull_meV_per_atom": 0, "magnetic_order": "none"}, "notes_on_the_results": {"notes": ["The longitudinal e is largest in size along (x, y, z) = (0.00, 0.77, 0.64), at +0.32 C/m². Of that, −0.08 comes from the electrons with the atoms held, and +0.40 from the atoms' shifts, to which the vibration at 260 cm⁻¹ (55% Ca and 39% O, by kinetic energy) gives +0.20.", "A plate's most nearly longitudinal thickness vibration has a coupling k² of up to 0.8%, with the plate's normal along c. Along it, the static permittivity with the cell held is 13.7, and the stiffness against stretching is 89 GPa. A shear thickness vibration's k² is up to 0.5%, with the normal along a. Its motion is along (x, y, z) = (0.00, −0.50, 0.87), with an e of 0.19 C/m² in size and a stiffness at zero field of 64.2 GPa. The static permittivity along that normal is 12.1.", "In a film that its substrate holds in the plane, the transverse coefficient e₃₁,f, which is the charge on its faces for a stretch in the plane, is up to 0.19 C/m² in size, with the film's normal along (x, y, z) = (0.00, 1.00, 0.05). With that normal, e₃₁,f is −0.19 C/m² for a stretch along (x, y, z) = (1.00, 0.00, 0.00), against −0.10 for one across that. Of the −0.19, +0.06 comes from the electrons with the atoms held, and −0.25 from the atoms' shifts, to which the vibration at 201 cm⁻¹ (49% O and 43% Ti, by kinetic energy) gives −0.34. The harvesting figure e₃₁,f²/ε is up to 0.33 GPa, with the normal along (x, y, z) = (0.00, 1.00, 0.04), where the film's relative permittivity is 12.2.", "In size, the largest longitudinal d is 4.5 pC/N, along c. The largest voltage coefficient g of a plate with electrodes on its faces, which is d over the free crystal's permittivity, both along its normal, is 36.9 mV m/N, along c. The largest shear coefficient of any cut is 6.2 pC/N in size, with the field along a, and the shear in a plane that contains the field. The hydrostatic coefficient, which is the polarisation that an equal pressure on all sides gives, is 2.8 pC/N in size. The least principal strain coefficient for a field along the polar axis is too unsure to count as a result, since a small error in the forces would change it by more than a quarter. The smaller entries of d are as uncertain, though the largest is firm.", "Those oversensitive figures came out as follows: the least principal strain coefficient −0.9 pC/N."]}, "run_times": {"this_property": ["r²SCAN DFPT Γ-point phonons, permittivity and Born charges with their ground state (34 atoms, 50 k-points, further k-points of its own for the field's response): 2.8 min on 16 vCPUs (AMD EPYC).", "r²SCAN single point with Berry-phase polarisation, 5 runs (34 atoms, 3×3×3 k-mesh): 22 to 35 s each on 4 vCPUs (AMD EPYC), summing to 2.4 min.", "Together these used 54 vCPU-minutes."]}}